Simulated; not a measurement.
{"formula": "YScMgAg", "space_group": "F-43m", "property": "Bader charges", "method": {"name": "r²SCAN, with Bader's analysis of the density", "program": "our DFT code", "known_error": "In our tests on over 100 crystals, our DFT code's and VASP's mean charges of an element differed by 0.01 e in the median, and by about 0.3 e at most, in perchlorates, where our DFT code's match a calculation with all the electrons."}, "notes": ["A Bader charge is not an oxidation state: in a salt it's usually smaller, and in an alloy it also counts how the atoms share the space.", "Our own script averages the atoms' charges, and gives any maximum of the density on a bond between two like atoms of a non-metal or metalloid to those atoms.", "Electrons between the atoms, as in an electride, count as an atom's unless the density has a maximum there."], "structure": {"cell": {"a": 7.216}, "sites": [["Y", "4a", 0, 0, 0], ["Sc", "4b", 0.5, 0.5, 0.5], ["Mg", "4c", 0.25, 0.25, 0.25], ["Ag", "4d", 0.75, 0.75, 0.75]], "relaxed_in": "r²SCAN", "starting_structure": "a calculated one from the Alexandria database"}, "values": {"mean_charges_e": {"Y": 1.37, "Sc": 1.27, "Mg": -0.24, "Ag": -2.4}, "mean_basin_volumes_Å3": {"Y": 18.9, "Sc": 15.5, "Mg": 21.8, "Ag": 37.7}}, "ground_state": {"method": "r²SCAN", "program": "our DFT code", "energy_above_hull_meV_per_atom": 92, "magnetic_order": "none"}, "run_times": {"this_property": ["Our DFT code, r²SCAN single point with Bader charges (4 atoms, 13×13×13 k-mesh): 19 s on 4 vCPUs (Intel Xeon)."]}}